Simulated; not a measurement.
{"formula": "Fe(N2H4)(PO4)", "space_group": "Pccn", "property": "a calculation that gave no result", "of": {"calculation": "magnetocrystalline anisotropy", "settings": {"functional": "r2SCAN", "self-consistent": false}}, "method": {"name": "magnetocrystalline anisotropy, for the crystal as relaxed in r²SCAN", "program": "dft"}, "notes": ["The remaining notes are on the crystal's structure and ground state.", "r²SCAN can choose the wrong magnetic order, or give one to a crystal that really has none."], "caution": "The crystal's structure or ground state is in some doubt; see the notes after the results.", "structure": {"cell": {"a": 6.34, "b": 7.704, "c": 8.661}, "sites": [["Fe", "4a", 0, 0, 0], ["P", "4c", 0.25, 0.25, 0.2411], ["O", "8e", 0.0598, 0.1997, 0.1396], ["O", "8e", 0.1894, 0.0928, 0.8405], ["N", "8e", 0.2336, 0.6572, 0.0787], ["H", "8e", 0.1135, 0.6368, 0.0021], ["H", "8e", 0.1805, 0.6219, 0.1857]], "relaxed_in": "r²SCAN", "starting_structure": "a measured one from the Crystallography Open Database"}, "ground_state": {"method": "r²SCAN", "program": "dft", "energy_above_hull_meV_per_atom": 92, "magnetic_order": "antiferromagnetic"}, "notes_on_the_results": {"notes": ["The anisotropy is not settled, since spin–orbit coupling cants the spins or mixes the levels too strongly for second variation to hold. Second variation gives K = 0.0017 MJ/m³, which isn't given as a value. Spin–orbit coupling is added to the collinear state by second variation. In r²SCAN the spin moments within atomic spheres are Fe ±3.92, O1 ±0.09, O2 ±0.08 μB. Without spin–orbit coupling, and on a rough k-mesh, the gap is about 1.7 eV. The finest k-mesh has 288 points, with 228 empty bands and a smearing of 0.05 eV.", "The remaining notes are on the crystal's structure and ground state.", "Without a U, the gap in r²SCAN of a compound with moments on an open d shell can be several times too narrow."]}, "run_times": {"this_calculation": ["r²SCAN single point with force-theorem magnetic anisotropy, 2 runs (48 atoms, 36 k-points, spin-polarised): 68 s and 8.4 min (288-point k-mesh for the non-self-consistent bands) on 16 vCPUs (AMD EPYC).", "pymatgen, Ewald sums of magnetic dipoles: 1 s on 4 vCPUs (AMD EPYC).", "Together these used 2.6 vCPU-hours."]}}